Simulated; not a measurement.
{"material": "amorphous Hf₀.₆La₀.₄O₁.₃₁N₀.₃₃ on GaN", "family": "amorphous insulators on GaN and silicon carbide", "design": {"channel": "GaN", "host": "Hf", "guest": "La", "share": 0.4, "nitrogen": 0.2}, "what": "one periodic stack of amorphous Hf₀.₆La₀.₄O₁.₃₁N₀.₃₃ and GaN(0001), with two interfaces", "formula": "Ga120Hf24La16H18N134O60", "method": "Quenched from the melt with the learned potential PET-MAD, and partly relaxed in r²SCAN with the channel's inner planes held. The barriers use this stack's line-up, HSE06 edges for the channel, and dielectric-dependent PBE0 edges for the vibrating glass. The channel is two mirrored halves, whose backs are capped with hydrogen and face each other across a gap.", "check_against_measurements": {"summary": "Barriers for holes were compared with 18 photoemission values from three groups, mostly of simple oxides on GaN. A change of insulator within one group's values was 0.63 eV off, against 1.03 eV for predicting no change, but among the metal oxides alone it was hardly better than predicting no change. Barriers for electrons failed the same check (1.6 eV off, no better than no change), and oxynitrides, the interface's own dipole and the other properties are unchecked.", "properties": {"barrier for holes": {"bar": "missed, with an error in a change of 0.63 eV, where 0.5 was allowed and predicting no change gives 1.03", "least_change_taken_as_resolved": "0.65 eV"}}, "failed": {"barrier for electrons": "an error in a change of 1.63 eV, against a bar of 0.50 and 1.60 for predicting no change"}}, "known_limit": "Against 12 measured cases on GaN and SiC, ten of this method's conduction edges were within about 0.8 eV, as often high as low. MgO's was about 3 eV too low, and that of an oxide of Al and Ti 1.5 eV too high. So a change in the barrier for electrons between insulators was no better than predicting none.", "caveats": ["By our own rule, a cell is partly crystallised if its cations' strongest Bragg peak is over half a perfect crystal's. Glassy ones have 0.15 to 0.4 of it, and some lie between.", "The hybrid's gaps of these glasses can miss those of real films by about 2 eV either way. Silica's is 9.9 eV against a measured 8.9 (Afanas'ev and Stesmans, 2000), and MgO's barriers on GaN are 2.3 eV for holes and 0.1 for electrons, against a measured 1.2 and 2.8 (Supardan and colleagues, 2019)."], "against_photoemission": "This very pair wasn't compared. In the check's HfO₂ on GaN, the barrier for holes is 0.31 eV above the median of 2 series of measurements (whose values span 1.3 eV). Nitrogen moves the valence edge, and this design may miss by another amount.", "quench_ps": 13.8, "partly_crystallised": false, "strongest_bragg_peak_of_the_cations": 0.307, "barriers_ev": {"electrons": 1.346, "holes": -0.085}, "r2scan_gap_at_one_k_point_ev": 1.58, "largest_force_left_ev_angstrom": 0.075, "structure_from_learned_potential": {"lattice_angstrom": [[9.567, 5.524, 0.0], [-9.567, 5.524, 0.0], [0.0, 0.0, 46.638]], "sites_fractional": [["Ga", 0.9978, 0.4945, 0.5997], ["Ga", 0.1696, 0.8358, 0.6002], ["Ga", 0.0006, 1.0, 0.6037], ["Ga", 0.1689, 0.3324, 0.6027], ["Ga", 0.3294, 0.6656, 0.6025], ["Ga", 0.3347, 0.1666, 0.6011], ["Ga", 0.5014, 0.4999, 0.603], ["Ga", 0.6678, 0.8262, 0.6009], ["Ga", 0.5055, 0.0004, 0.6004], ["Ga", 0.6661, 0.3357, 0.598], ["Ga", 0.8435, 0.6674, 0.5989], ["Ga", 0.8348, 0.164, 0.602], ["N", 0.1642, 0.6655, 0.5874], ["N", 0.3384, 0.0022, 0.5877], ["N", 0.1673, 0.1657, 0.5888], ["N", 0.334, 0.5002, 0.589], ["N", 0.5005, 0.8301, 0.5887], ["N", 0.4968, 0.3329, 0.5872], ["N", 0.6699, 0.6617, 0.5872], ["N", 0.8335, 0.9967, 0.5884], ["N", 0.67, 0.1676, 0.5872], ["N", 0.8354, 0.4977, 0.586], ["N", 0.0058, 0.8398, 0.5874], ["N", 0.0024, 0.3296, 0.5878], ["Ga", 0.1666, 0.6665, 0.5457], ["Ga", 0.3341, 0.0007, 0.5457], ["Ga", 0.1663, 0.1664, 0.5464], ["Ga", 0.3334, 0.4998, 0.5466], ["Ga", 0.4999, 0.8324, 0.5461], ["Ga", 0.4989, 0.3336, 0.5455], ["Ga", 0.6665, 0.6655, 0.5457], ["Ga", 0.8338, 0.9996, 0.5463], ["Ga", 0.6675, 0.1665, 0.5455], ["Ga", 0.834, 0.4999, 0.5447], ["Ga", 0.0011, 0.8352, 0.5456], ["Ga", 0.0005, 0.3325, 0.5459], ["N", 0.0, 0.5, 0.5322], ["N", 0.1667, 0.8333, 0.5322], ["N", 0.0, 0.0, 0.5322], ["N", 0.1667, 0.3333, 0.5322], ["N", 0.3333, 0.6667, 0.5322], ["N", 0.3333, 0.1667, 0.5322], ["N", 0.5, 0.5, 0.5322], ["N", 0.6667, 0.8333, 0.5322], ["N", 0.5, 0.0, 0.5322], ["N", 0.6667, 0.3333, 0.5322], ["N", 0.8333, 0.6667, 0.5322], ["N", 0.8333, 0.1667, 0.5322], ["Ga", 0.0, 0.5, 0.4902], ["Ga", 0.1667, 0.8333, 0.4902], ["Ga", 0.0, 0.0, 0.4902], ["Ga", 0.1667, 0.3333, 0.4902], ["Ga", 0.3333, 0.6667, 0.4902], ["Ga", 0.3333, 0.1667, 0.4902], ["Ga", 0.5, 0.5, 0.4902], ["Ga", 0.6667, 0.8333, 0.4902], ["Ga", 0.5, 0.0, 0.4902], ["Ga", 0.6667, 0.3333, 0.4902], ["Ga", 0.8333, 0.6667, 0.4902], ["Ga", 0.8333, 0.1667, 0.4902], ["N", 0.1667, 0.6667, 0.4765], ["N", 0.3333, 1.0, 0.4765], ["N", 0.1667, 0.1667, 0.4765], ["N", 0.3333, 0.5, 0.4765], ["N", 0.5, 0.8333, 0.4765], ["N", 0.5, 0.3333, 0.4765], ["N", 0.6667, 0.6667, 0.4765], ["N", 0.8333, 1.0, 0.4765], ["N", 0.6667, 0.1667, 0.4765], ["N", 0.8333, 0.5, 0.4765], ["N", 0.0, 0.8333, 0.4765], ["N", 1.0, 0.3333, 0.4765], ["Ga", 0.1667, 0.6667, 0.4345], ["Ga", 0.3333, 1.0, 0.4345], ["Ga", 0.1667, 0.1667, 0.4345], ["Ga", 0.3333, 0.5, 0.4345], ["Ga", 0.5, 0.8333, 0.4345], ["Ga", 0.5, 0.3333, 0.4345], ["Ga", 0.6667, 0.6667, 0.4345], ["Ga", 0.8333, 1.0, 0.4345], ["Ga", 0.6667, 0.1667, 0.4345], ["Ga", 0.8333, 0.5, 0.4345], ["Ga", 0.0, 0.8333, 0.4345], ["Ga", 1.0, 0.3333, 0.4345], ["N", 0.0, 0.5, 0.4208], ["N", 0.1667, 0.8333, 0.4208], ["N", 0.0, 0.0, 0.4208], ["N", 0.1667, 0.3333, 0.4208], ["N", 0.3333, 0.6667, 0.4208], ["N", 0.3333, 0.1667, 0.4208], ["N", 0.5, 0.5, 0.4208], ["N", 0.6667, 0.8333, 0.4208], ["N", 0.5, 0.0, 0.4208], ["N", 0.6667, 0.3333, 0.4208], ["N", 0.8333, 0.6667, 0.4208], ["N", 0.8333, 0.1667, 0.4208], ["Ga", 0.0, 0.5, 0.3789], ["Ga", 0.1667, 0.8333, 0.3789], ["Ga", 0.0, 0.0, 0.3789], ["Ga", 0.1667, 0.3333, 0.3789], ["Ga", 0.3333, 0.6667, 0.3789], ["Ga", 0.3333, 0.1667, 0.3789], ["Ga", 0.5, 0.5, 0.3789], ["Ga", 0.6667, 0.8333, 0.3789], ["Ga", 0.5, 0.0, 0.3789], ["Ga", 0.6667, 0.3333, 0.3789], ["Ga", 0.8333, 0.6667, 0.3789], ["Ga", 0.8333, 0.1667, 0.3789], ["N", 0.1667, 0.6667, 0.3651], ["N", 0.3333, 1.0, 0.3651], ["N", 0.1667, 0.1667, 0.3651], ["N", 0.3333, 0.5, 0.3651], ["N", 0.5, 0.8333, 0.3651], ["N", 0.5, 0.3333, 0.3651], ["N", 0.6667, 0.6667, 0.3651], ["N", 0.8333, 1.0, 0.3651], ["N", 0.6667, 0.1667, 0.3651], ["N", 0.8333, 0.5, 0.3651], ["N", 0.0, 0.8333, 0.3651], ["N", 1.0, 0.3333, 0.3651], ["H", 0.3333, 1.0, 0.3433], ["H", 0.1667, 0.1667, 0.3433], ["H", 0.3333, 0.5, 0.3433], ["H", 0.5, 0.8333, 0.3433], ["H", 0.6667, 0.6667, 0.3433], ["H", 0.6667, 0.1667, 0.3433], ["H", 0.8333, 0.5, 0.3433], ["H", 0.0, 0.8333, 0.3433], ["H", 1.0, 0.3333, 0.3433], ["Ga", 0.0116, 0.5089, 0.0003], ["Ga", 0.1716, 0.8403, 0.998], ["Ga", 0.0044, 0.0034, 0.996], ["Ga", 0.1675, 0.3337, 0.0079], ["Ga", 0.3387, 0.6708, 0.9998], ["Ga", 0.3412, 0.1708, 0.0022], ["Ga", 0.5027, 0.5062, 0.0025], ["Ga", 0.6802, 0.8432, 0.9975], ["Ga", 0.5014, 0.9976, 0.9978], ["Ga", 0.6666, 0.3312, 0.0019], ["Ga", 0.8359, 0.6675, 0.0084], ["Ga", 0.8314, 0.1703, 0.9984], ["N", 0.1739, 0.6758, 0.0134], ["N", 0.3363, 0.0011, 0.0138], ["N", 0.1694, 0.1666, 0.0139], ["N", 0.3333, 0.5022, 0.0151], ["N", 0.5081, 0.8343, 0.0131], ["N", 0.5045, 0.3399, 0.0149], ["N", 0.6715, 0.6725, 0.015], ["N", 0.8433, 0.0088, 0.0131], ["N", 0.6648, 0.1643, 0.0143], ["N", 0.8388, 0.5007, 0.0143], ["N", 0.0034, 0.8375, 0.013], ["N", 0.0015, 0.3374, 0.014], ["Ga", 0.1683, 0.6687, 0.0554], ["Ga", 0.3346, 0.9993, 0.0554], ["Ga", 0.1664, 0.1644, 0.0564], ["Ga", 0.3344, 0.5021, 0.057], ["Ga", 0.5019, 0.8344, 0.0549], ["Ga", 0.5006, 0.3339, 0.0564], ["Ga", 0.666, 0.6686, 0.0569], ["Ga", 0.8346, 0.001, 0.0546], ["Ga", 0.6658, 0.1647, 0.0556], ["Ga", 0.8338, 0.4983, 0.0568], ["Ga", 0.0032, 0.8367, 0.056], ["Ga", 0.9978, 0.3329, 0.0564], ["N", 0.0, 0.5, 0.0694], ["N", 0.1667, 0.8333, 0.0694], ["N", 0.0, 0.0, 0.0694], ["N", 0.1667, 0.3333, 0.0694], ["N", 0.3333, 0.6667, 0.0694], ["N", 0.3333, 0.1667, 0.0694], ["N", 0.5, 0.5, 0.0694], ["N", 0.6667, 0.8333, 0.0694], ["N", 0.5, 0.0, 0.0694], ["N", 0.6667, 0.3333, 0.0694], ["N", 0.8333, 0.6667, 0.0694], ["N", 0.8333, 0.1667, 0.0694], ["Ga", 0.0, 0.5, 0.1114], ["Ga", 0.1667, 0.8333, 0.1114], ["Ga", 0.0, 0.0, 0.1114], ["Ga", 0.1667, 0.3333, 0.1114], ["Ga", 0.3333, 0.6667, 0.1114], ["Ga", 0.3333, 0.1667, 0.1114], ["Ga", 0.5, 0.5, 0.1114], ["Ga", 0.6667, 0.8333, 0.1114], ["Ga", 0.5, 0.0, 0.1114], ["Ga", 0.6667, 0.3333, 0.1114], ["Ga", 0.8333, 0.6667, 0.1114], ["Ga", 0.8333, 0.1667, 0.1114], ["N", 0.1667, 0.6667, 0.1251], ["N", 0.3333, 1.0, 0.1251], ["N", 0.1667, 0.1667, 0.1251], ["N", 0.3333, 0.5, 0.1251], ["N", 0.5, 0.8333, 0.1251], ["N", 0.5, 0.3333, 0.1251], ["N", 0.6667, 0.6667, 0.1251], ["N", 0.8333, 1.0, 0.1251], ["N", 0.6667, 0.1667, 0.1251], ["N", 0.8333, 0.5, 0.1251], ["N", 0.0, 0.8333, 0.1251], ["N", 1.0, 0.3333, 0.1251], ["Ga", 0.1667, 0.6667, 0.1671], ["Ga", 0.3333, 1.0, 0.1671], ["Ga", 0.1667, 0.1667, 0.1671], ["Ga", 0.3333, 0.5, 0.1671], ["Ga", 0.5, 0.8333, 0.1671], ["Ga", 0.5, 0.3333, 0.1671], ["Ga", 0.6667, 0.6667, 0.1671], ["Ga", 0.8333, 1.0, 0.1671], ["Ga", 0.6667, 0.1667, 0.1671], ["Ga", 0.8333, 0.5, 0.1671], ["Ga", 0.0, 0.8333, 0.1671], ["Ga", 1.0, 0.3333, 0.1671], ["N", 0.0, 0.5, 0.1808], ["N", 0.1667, 0.8333, 0.1808], ["N", 0.0, 0.0, 0.1808], ["N", 0.1667, 0.3333, 0.1808], ["N", 0.3333, 0.6667, 0.1808], ["N", 0.3333, 0.1667, 0.1808], ["N", 0.5, 0.5, 0.1808], ["N", 0.6667, 0.8333, 0.1808], ["N", 0.5, 0.0, 0.1808], ["N", 0.6667, 0.3333, 0.1808], ["N", 0.8333, 0.6667, 0.1808], ["N", 0.8333, 0.1667, 0.1808], ["Ga", 0.0, 0.5, 0.2228], ["Ga", 0.1667, 0.8333, 0.2228], ["Ga", 0.0, 0.0, 0.2228], ["Ga", 0.1667, 0.3333, 0.2228], ["Ga", 0.3333, 0.6667, 0.2228], ["Ga", 0.3333, 0.1667, 0.2228], ["Ga", 0.5, 0.5, 0.2228], ["Ga", 0.6667, 0.8333, 0.2228], ["Ga", 0.5, 0.0, 0.2228], ["Ga", 0.6667, 0.3333, 0.2228], ["Ga", 0.8333, 0.6667, 0.2228], ["Ga", 0.8333, 0.1667, 0.2228], ["N", 0.1667, 0.6667, 0.2365], ["N", 0.3333, 1.0, 0.2365], ["N", 0.1667, 0.1667, 0.2365], ["N", 0.3333, 0.5, 0.2365], ["N", 0.5, 0.8333, 0.2365], ["N", 0.5, 0.3333, 0.2365], ["N", 0.6667, 0.6667, 0.2365], ["N", 0.8333, 1.0, 0.2365], ["N", 0.6667, 0.1667, 0.2365], ["N", 0.8333, 0.5, 0.2365], ["N", 0.0, 0.8333, 0.2365], ["N", 1.0, 0.3333, 0.2365], ["H", 0.3333, 1.0, 0.2583], ["H", 0.1667, 0.1667, 0.2583], ["H", 0.3333, 0.5, 0.2583], ["H", 0.5, 0.8333, 0.2583], ["H", 0.6667, 0.6667, 0.2583], ["H", 0.6667, 0.1667, 0.2583], ["H", 0.8333, 0.5, 0.2583], ["H", 0.0, 0.8333, 0.2583], ["H", 1.0, 0.3333, 0.2583], ["O", 0.1951, 0.8446, 0.6397], ["O", 0.0801, 0.5445, 0.8013], ["O", 0.3322, 0.1628, 0.6428], ["N", 0.0108, 0.6579, 0.6995], ["O", 0.8474, 0.3059, 0.9015], ["Hf", 0.7135, 0.641, 0.6583], ["O", 0.7545, 0.7623, 0.6935], ["La", 0.3624, 0.3611, 0.7451], ["O", 0.307, 0.2147, 0.9079], ["O", 0.4429, 0.7749, 0.9083], ["O", 0.8328, 0.3022, 0.6928], ["O", 0.388, 0.225, 0.7912], ["O", 0.9737, 0.2068, 0.7955], ["La", 0.9312, 0.1327, 0.7493], ["O", 0.2999, 0.6576, 0.6416], ["O", 0.9164, 0.3783, 0.8445], ["La", 0.7736, 0.8977, 0.8631], ["La", 0.8045, 0.9727, 0.6717], ["La", 0.2199, 0.7199, 0.9276], ["O", 0.8766, 0.669, 0.6377], ["O", 0.1917, 0.0012, 0.6895], ["O", 0.9493, 0.8536, 0.884], ["N", 0.8116, 0.5323, 0.9199], ["Hf", 0.2785, 0.0218, 0.7793], ["O", 0.1153, 0.0767, 0.7758], ["La", 0.648, 0.2506, 0.7323], ["O", 0.0235, 0.5233, 0.9609], ["La", 0.5768, 0.0438, 0.9176], ["Hf", 0.0172, 0.3148, 0.8825], ["O", 0.6733, 0.339, 0.9628], ["Hf", 0.0552, 0.86, 0.8479], ["O", 0.6697, 0.4861, 0.6886], ["O", 0.9967, 0.4818, 0.6399], ["N", 0.2037, 0.6898, 0.7445], ["O", 0.2062, 0.0571, 0.8506], ["N", 0.8293, 0.193, 0.9587], ["La", 0.7963, 0.6308, 0.7282], ["Hf", 0.1223, 0.659, 0.663], ["O", 0.0057, 0.0159, 0.6438], ["O", 0.422, 0.6029, 0.7448], ["O", 0.7586, 0.9938, 0.9051], ["La", 0.3678, 0.5594, 0.6758], ["N", 0.1428, 0.5049, 0.688], ["Hf", 0.4775, 0.9142, 0.8252], ["La", 0.4166, 0.5933, 0.8735], ["N", 0.5899, 0.622, 0.908], ["O", 0.4824, 0.974, 0.9593], ["O", 0.4463, 0.3083, 0.8473], ["O", 0.3198, 0.7428, 0.8462], ["La", 0.4682, 0.8746, 0.7444], ["O", 0.5872, 0.4266, 0.7486], ["O", 0.0114, 0.1677, 0.6932], ["Hf", 0.168, 0.1563, 0.6709], ["La", 0.5265, 0.3876, 0.9319], ["Hf", 0.2485, 0.5697, 0.7728], ["O", 0.0155, 0.8436, 0.7433], ["O", 0.1644, 0.8568, 0.9584], ["La", 0.7693, 0.4422, 0.8739], ["O", 0.1873, 0.4152, 0.851], ["O", 0.1271, 0.5355, 0.8894], ["O", 0.7033, 0.0691, 0.7371], ["Hf", 0.5279, 0.7059, 0.9404], ["N", 0.5136, 0.0938, 0.8484], ["N", 0.027, 0.0132, 0.9553], ["N", 0.5122, 0.5004, 0.6436], ["O", 0.3079, 0.8277, 0.6894], ["O", 0.3335, 0.4596, 0.7941], ["O", 0.5207, 0.0227, 0.6407], ["O", 0.8386, 0.6493, 0.7833], ["O", 0.6842, 0.9885, 0.825], ["Hf", 0.6843, 0.2093, 0.6597], ["O", 0.8685, 0.4552, 0.7507], ["Hf", 0.8928, 0.0769, 0.9379], ["O", 0.3383, 0.6582, 0.9605], ["O", 0.4581, 0.0263, 0.7938], ["Hf", 0.8682, 0.4889, 0.7941], ["Hf", 0.8361, 0.1916, 0.8223], ["O", 0.6541, 0.3406, 0.6378], ["Hf", 0.0018, 0.3284, 0.666], ["N", 0.3451, 1.0, 0.7414], ["Hf", 0.5447, 0.244, 0.8175], ["Hf", 0.2167, 0.0508, 0.9366], ["Hf", 0.1268, 0.5754, 0.845], ["Hf", 0.4939, 0.3356, 0.6693], ["O", 0.4325, 0.7638, 0.79], ["O", 0.131, 0.8654, 0.8044], ["N", 0.7121, 0.8504, 0.9574], ["La", 0.8453, 0.7487, 0.9277], ["O", 0.0496, 0.225, 0.9142], ["O", 0.3001, 0.969, 0.9059], ["N", 0.8321, 0.1669, 0.6426], ["O", 0.7366, 0.2682, 0.7951], ["O", 0.7878, 0.8728, 0.7689], ["La", 0.5827, 0.6573, 0.7926], ["Hf", 0.3546, 0.9968, 0.6658], ["Hf", 0.3842, 0.1437, 0.8759], ["O", 0.574, 0.7095, 0.8391], ["O", 0.5692, 0.248, 0.8998], ["Hf", 0.1669, 0.8441, 0.72], ["O", 0.7076, 0.446, 0.8227], ["N", 0.5223, 0.1687, 0.6876], ["La", 0.2016, 0.2474, 0.8211], ["N", 0.3342, 0.3256, 0.693], ["O", 0.1151, 0.3978, 0.7488], ["O", 0.9109, 0.8747, 0.8261], ["O", 0.5049, 0.5354, 0.9642], ["O", 0.9391, 0.1498, 0.8543], ["Hf", 0.9539, 0.8656, 0.7831], ["O", 0.679, 0.7984, 0.6401], ["Hf", 0.8497, 0.388, 0.941], ["O", 0.0048, 0.6575, 0.8521], ["O", 0.3557, 0.182, 0.963], ["O", 0.1636, 0.3206, 0.6439], ["Hf", 0.0474, 0.5201, 0.7241]]}, "structure_after_r2scan": {"lattice_angstrom": [[9.567, 5.524, 0.0], [-9.567, 5.524, 0.0], [0.0, 0.0, 46.638]], "sites_fractional": [["Ga", 0.9969, 0.4937, 0.5993], ["Ga", 0.1685, 0.8349, 0.6002], ["Ga", 0.9986, 0.9988, 0.6031], ["Ga", 0.1671, 0.3311, 0.6025], ["Ga", 0.328, 0.6642, 0.603], ["Ga", 0.3332, 0.1654, 0.6014], ["Ga", 0.5002, 0.4996, 0.6036], ["Ga", 0.6669, 0.8251, 0.6009], ["Ga", 0.5039, 0.0002, 0.6014], ["Ga", 0.665, 0.335, 0.5989], ["Ga", 0.841, 0.6662, 0.5994], ["Ga", 0.832, 0.1636, 0.6024], ["N", 0.1636, 0.6648, 0.5873], ["N", 0.3374, 0.0015, 0.5877], ["N", 0.1664, 0.1647, 0.5886], ["N", 0.3328, 0.4993, 0.589], ["N", 0.4995, 0.83, 0.5891], ["N", 0.4961, 0.3323, 0.5876], ["N", 0.6686, 0.6609, 0.5871], ["N", 0.8318, 0.9966, 0.5882], ["N", 0.6676, 0.1672, 0.5873], ["N", 0.8337, 0.4968, 0.5861], ["N", 0.0039, 0.8379, 0.5873], ["N", 0.0007, 0.3283, 0.5876], ["Ga", 0.1667, 0.6665, 0.5458], ["Ga", 0.3343, 0.0008, 0.5459], ["Ga", 0.1663, 0.1664, 0.5465], ["Ga", 0.3334, 0.4998, 0.5468], ["Ga", 0.4997, 0.8326, 0.5466], ["Ga", 0.4989, 0.3337, 0.5459], ["Ga", 0.6664, 0.6653, 0.5458], ["Ga", 0.8335, 0.9998, 0.5464], ["Ga", 0.6672, 0.1666, 0.5458], ["Ga", 0.8335, 0.4998, 0.545], ["Ga", 0.0007, 0.8348, 0.5458], ["Ga", 0.0002, 0.3321, 0.546], ["N", 0.0, 0.5, 0.5322], ["N", 0.1667, 0.8333, 0.5322], ["N", 0.0, 0.0, 0.5322], ["N", 0.1667, 0.3333, 0.5322], ["N", 0.3333, 0.6667, 0.5322], ["N", 0.3333, 0.1667, 0.5322], ["N", 0.5, 0.5, 0.5322], ["N", 0.6667, 0.8333, 0.5322], ["N", 0.5, 0.0, 0.5322], ["N", 0.6667, 0.3333, 0.5322], ["N", 0.8333, 0.6667, 0.5322], ["N", 0.8333, 0.1667, 0.5322], ["Ga", 0.0, 0.5, 0.4902], ["Ga", 0.1667, 0.8333, 0.4902], ["Ga", 0.0, 0.0, 0.4902], ["Ga", 0.1667, 0.3333, 0.4902], ["Ga", 0.3333, 0.6667, 0.4902], ["Ga", 0.3333, 0.1667, 0.4902], ["Ga", 0.5, 0.5, 0.4902], ["Ga", 0.6667, 0.8333, 0.4902], ["Ga", 0.5, 0.0, 0.4902], ["Ga", 0.6667, 0.3333, 0.4902], ["Ga", 0.8333, 0.6667, 0.4902], ["Ga", 0.8333, 0.1667, 0.4902], ["N", 0.1667, 0.6667, 0.4765], ["N", 0.3333, 1.0, 0.4765], ["N", 0.1667, 0.1667, 0.4765], ["N", 0.3333, 0.5, 0.4765], ["N", 0.5, 0.8333, 0.4765], ["N", 0.5, 0.3333, 0.4765], ["N", 0.6667, 0.6667, 0.4765], ["N", 0.8333, 1.0, 0.4765], ["N", 0.6667, 0.1667, 0.4765], ["N", 0.8333, 0.5, 0.4765], ["N", 0.0, 0.8333, 0.4765], ["N", 1.0, 0.3333, 0.4765], ["Ga", 0.1667, 0.6667, 0.4345], ["Ga", 0.3333, 1.0, 0.4345], ["Ga", 0.1667, 0.1667, 0.4345], ["Ga", 0.3333, 0.5, 0.4345], ["Ga", 0.5, 0.8333, 0.4345], ["Ga", 0.5, 0.3333, 0.4345], ["Ga", 0.6667, 0.6667, 0.4345], ["Ga", 0.8333, 1.0, 0.4345], ["Ga", 0.6667, 0.1667, 0.4345], ["Ga", 0.8333, 0.5, 0.4345], ["Ga", 0.0, 0.8333, 0.4345], ["Ga", 1.0, 0.3333, 0.4345], ["N", 0.0, 0.5, 0.4208], ["N", 0.1667, 0.8333, 0.4208], ["N", 0.0, 0.0, 0.4208], ["N", 0.1667, 0.3333, 0.4208], ["N", 0.3333, 0.6667, 0.4208], ["N", 0.3333, 0.1667, 0.4208], ["N", 0.5, 0.5, 0.4208], ["N", 0.6667, 0.8333, 0.4208], ["N", 0.5, 0.0, 0.4208], ["N", 0.6667, 0.3333, 0.4208], ["N", 0.8333, 0.6667, 0.4208], ["N", 0.8333, 0.1667, 0.4208], ["Ga", 0.0, 0.5, 0.3789], ["Ga", 0.1667, 0.8333, 0.3789], ["Ga", 0.0, 0.0, 0.3789], ["Ga", 0.1667, 0.3333, 0.3789], ["Ga", 0.3333, 0.6667, 0.3789], ["Ga", 0.3333, 0.1667, 0.3789], ["Ga", 0.5, 0.5, 0.3789], ["Ga", 0.6667, 0.8333, 0.3789], ["Ga", 0.5, 0.0, 0.3789], ["Ga", 0.6667, 0.3333, 0.3789], ["Ga", 0.8333, 0.6667, 0.3789], ["Ga", 0.8333, 0.1667, 0.3789], ["N", 0.1667, 0.6667, 0.3651], ["N", 0.3333, 1.0, 0.3651], ["N", 0.1667, 0.1667, 0.3651], ["N", 0.3333, 0.5, 0.3651], ["N", 0.5, 0.8333, 0.3651], ["N", 0.5, 0.3333, 0.3651], ["N", 0.6667, 0.6667, 0.3651], ["N", 0.8333, 1.0, 0.3651], ["N", 0.6667, 0.1667, 0.3651], ["N", 0.8333, 0.5, 0.3651], ["N", 0.0, 0.8333, 0.3651], ["N", 1.0, 0.3333, 0.3651], ["H", 0.3333, 1.0, 0.3433], ["H", 0.1667, 0.1667, 0.3433], ["H", 0.3333, 0.5, 0.3433], ["H", 0.5, 0.8333, 0.3433], ["H", 0.6667, 0.6667, 0.3433], ["H", 0.6667, 0.1667, 0.3433], ["H", 0.8333, 0.5, 0.3433], ["H", 0.0, 0.8333, 0.3433], ["H", 1.0, 0.3333, 0.3433], ["Ga", 0.0065, 0.5068, 0.9992], ["Ga", 0.1673, 0.8387, 0.9978], ["Ga", 0.9985, 0.0022, 0.9958], ["Ga", 0.1647, 0.333, 0.0071], ["Ga", 0.3335, 0.669, 0.9991], ["Ga", 0.3366, 0.1687, 0.0021], ["Ga", 0.4993, 0.5063, 0.002], ["Ga", 0.6749, 0.8404, 0.9969], ["Ga", 0.4979, 0.9964, 0.9968], ["Ga", 0.6614, 0.3283, 0.0012], ["Ga", 0.8331, 0.6667, 0.0086], ["Ga", 0.8281, 0.1696, 0.9981], ["N", 0.1688, 0.6734, 0.0131], ["N", 0.3333, 0.9997, 0.0136], ["N", 0.1657, 0.1657, 0.0138], ["N", 0.3301, 0.5017, 0.0149], ["N", 0.5033, 0.8326, 0.0127], ["N", 0.5007, 0.339, 0.0146], ["N", 0.6684, 0.671, 0.0149], ["N", 0.8377, 0.0066, 0.013], ["N", 0.6607, 0.1629, 0.0141], ["N", 0.8341, 0.4983, 0.0138], ["N", 0.0004, 0.8369, 0.0133], ["N", 0.9992, 0.3373, 0.0138], ["Ga", 0.1677, 0.6683, 0.0549], ["Ga", 0.3344, 0.999, 0.0551], ["Ga", 0.1659, 0.1646, 0.056], ["Ga", 0.3337, 0.5019, 0.0566], ["Ga", 0.5012, 0.8342, 0.0544], ["Ga", 0.5003, 0.334, 0.056], ["Ga", 0.6654, 0.6685, 0.0566], ["Ga", 0.8338, 0.0007, 0.0544], ["Ga", 0.6651, 0.1643, 0.0553], ["Ga", 0.8334, 0.4977, 0.0563], ["Ga", 0.003, 0.8368, 0.0558], ["Ga", 0.9976, 0.3331, 0.056], ["N", 0.0, 0.5, 0.0694], ["N", 0.1667, 0.8333, 0.0694], ["N", 0.0, 0.0, 0.0694], ["N", 0.1667, 0.3333, 0.0694], ["N", 0.3333, 0.6667, 0.0694], ["N", 0.3333, 0.1667, 0.0694], ["N", 0.5, 0.5, 0.0694], ["N", 0.6667, 0.8333, 0.0694], ["N", 0.5, 0.0, 0.0694], ["N", 0.6667, 0.3333, 0.0694], ["N", 0.8333, 0.6667, 0.0694], ["N", 0.8333, 0.1667, 0.0694], ["Ga", 0.0, 0.5, 0.1114], ["Ga", 0.1667, 0.8333, 0.1114], ["Ga", 0.0, 0.0, 0.1114], ["Ga", 0.1667, 0.3333, 0.1114], ["Ga", 0.3333, 0.6667, 0.1114], ["Ga", 0.3333, 0.1667, 0.1114], ["Ga", 0.5, 0.5, 0.1114], ["Ga", 0.6667, 0.8333, 0.1114], ["Ga", 0.5, 0.0, 0.1114], ["Ga", 0.6667, 0.3333, 0.1114], ["Ga", 0.8333, 0.6667, 0.1114], ["Ga", 0.8333, 0.1667, 0.1114], ["N", 0.1667, 0.6667, 0.1251], ["N", 0.3333, 1.0, 0.1251], ["N", 0.1667, 0.1667, 0.1251], ["N", 0.3333, 0.5, 0.1251], ["N", 0.5, 0.8333, 0.1251], ["N", 0.5, 0.3333, 0.1251], ["N", 0.6667, 0.6667, 0.1251], ["N", 0.8333, 1.0, 0.1251], ["N", 0.6667, 0.1667, 0.1251], ["N", 0.8333, 0.5, 0.1251], ["N", 0.0, 0.8333, 0.1251], ["N", 1.0, 0.3333, 0.1251], ["Ga", 0.1667, 0.6667, 0.1671], ["Ga", 0.3333, 1.0, 0.1671], ["Ga", 0.1667, 0.1667, 0.1671], ["Ga", 0.3333, 0.5, 0.1671], ["Ga", 0.5, 0.8333, 0.1671], ["Ga", 0.5, 0.3333, 0.1671], ["Ga", 0.6667, 0.6667, 0.1671], ["Ga", 0.8333, 1.0, 0.1671], ["Ga", 0.6667, 0.1667, 0.1671], ["Ga", 0.8333, 0.5, 0.1671], ["Ga", 0.0, 0.8333, 0.1671], ["Ga", 1.0, 0.3333, 0.1671], ["N", 0.0, 0.5, 0.1808], ["N", 0.1667, 0.8333, 0.1808], ["N", 0.0, 0.0, 0.1808], ["N", 0.1667, 0.3333, 0.1808], ["N", 0.3333, 0.6667, 0.1808], ["N", 0.3333, 0.1667, 0.1808], ["N", 0.5, 0.5, 0.1808], ["N", 0.6667, 0.8333, 0.1808], ["N", 0.5, 0.0, 0.1808], ["N", 0.6667, 0.3333, 0.1808], ["N", 0.8333, 0.6667, 0.1808], ["N", 0.8333, 0.1667, 0.1808], ["Ga", 0.0, 0.5, 0.2228], ["Ga", 0.1667, 0.8333, 0.2228], ["Ga", 0.0, 0.0, 0.2228], ["Ga", 0.1667, 0.3333, 0.2228], ["Ga", 0.3333, 0.6667, 0.2228], ["Ga", 0.3333, 0.1667, 0.2228], ["Ga", 0.5, 0.5, 0.2228], ["Ga", 0.6667, 0.8333, 0.2228], ["Ga", 0.5, 0.0, 0.2228], ["Ga", 0.6667, 0.3333, 0.2228], ["Ga", 0.8333, 0.6667, 0.2228], ["Ga", 0.8333, 0.1667, 0.2228], ["N", 0.1667, 0.6667, 0.2365], ["N", 0.3333, 1.0, 0.2365], ["N", 0.1667, 0.1667, 0.2365], ["N", 0.3333, 0.5, 0.2365], ["N", 0.5, 0.8333, 0.2365], ["N", 0.5, 0.3333, 0.2365], ["N", 0.6667, 0.6667, 0.2365], ["N", 0.8333, 1.0, 0.2365], ["N", 0.6667, 0.1667, 0.2365], ["N", 0.8333, 0.5, 0.2365], ["N", 0.0, 0.8333, 0.2365], ["N", 1.0, 0.3333, 0.2365], ["H", 0.3333, 1.0, 0.2583], ["H", 0.1667, 0.1667, 0.2583], ["H", 0.3333, 0.5, 0.2583], ["H", 0.5, 0.8333, 0.2583], ["H", 0.6667, 0.6667, 0.2583], ["H", 0.6667, 0.1667, 0.2583], ["H", 0.8333, 0.5, 0.2583], ["H", 0.0, 0.8333, 0.2583], ["H", 1.0, 0.3333, 0.2583], ["O", 0.193, 0.8433, 0.6393], ["O", 0.0493, 0.5311, 0.801], ["O", 0.328, 0.161, 0.6427], ["N", 0.9932, 0.6537, 0.698], ["O", 0.8068, 0.2855, 0.9007], ["Hf", 0.7108, 0.6391, 0.6598], ["O", 0.7388, 0.7605, 0.6944], ["La", 0.3302, 0.3544, 0.7446], ["O", 0.2841, 0.2116, 0.909], ["O", 0.4156, 0.7615, 0.9066], ["O", 0.8342, 0.3033, 0.6939], ["O", 0.3517, 0.2046, 0.7868], ["O", 0.923, 0.1876, 0.7947], ["La", 0.911, 0.1384, 0.7472], ["O", 0.2972, 0.6549, 0.6417], ["O", 0.8708, 0.3633, 0.8409], ["La", 0.7274, 0.8717, 0.8638], ["La", 0.8003, 0.9703, 0.671], ["La", 0.1985, 0.7095, 0.9264], ["O", 0.8708, 0.6649, 0.638], ["O", 0.1808, 0.9943, 0.6885], ["O", 0.902, 0.8272, 0.8835], ["N", 0.7887, 0.5211, 0.9197], ["Hf", 0.238, 0.0016, 0.7751], ["O", 0.0747, 0.0713, 0.7752], ["La", 0.6082, 0.228, 0.7355], ["O", 0.0084, 0.5212, 0.9599], ["La", 0.5501, 0.0434, 0.9147], ["Hf", 0.975, 0.2914, 0.8812], ["O", 0.6583, 0.3271, 0.9622], ["Hf", 0.0183, 0.848, 0.8477], ["O", 0.6555, 0.4836, 0.6907], ["O", 0.9943, 0.4786, 0.639], ["N", 0.1728, 0.6757, 0.744], ["O", 0.1568, 0.0464, 0.8542], ["N", 0.8258, 0.193, 0.9588], ["La", 0.7721, 0.63, 0.7314], ["Hf", 0.1138, 0.6563, 0.6626], ["O", 0.0, 0.0131, 0.6429], ["O", 0.3843, 0.5922, 0.7416], ["O", 0.7203, 0.9796, 0.9059], ["La", 0.3613, 0.5637, 0.6786], ["N", 0.1312, 0.5026, 0.6881], ["Hf", 0.4294, 0.8927, 0.825], ["La", 0.381, 0.5664, 0.8735], ["N", 0.5672, 0.6141, 0.9071], ["O", 0.4771, 0.9708, 0.9584], ["O", 0.3952, 0.2876, 0.8442], ["O", 0.2818, 0.72, 0.8469], ["La", 0.4451, 0.8538, 0.7456], ["O", 0.5609, 0.4551, 0.7542], ["O", 0.0056, 0.1636, 0.6924], ["Hf", 0.1607, 0.1497, 0.6704], ["La", 0.5087, 0.3824, 0.932], ["Hf", 0.2127, 0.5578, 0.7727], ["O", 0.0302, 0.8487, 0.7486], ["O", 0.153, 0.8523, 0.9585], ["La", 0.7405, 0.4377, 0.8725], ["O", 0.1441, 0.3939, 0.8504], ["O", 0.0803, 0.5138, 0.8896], ["O", 0.6762, 0.0615, 0.737], ["Hf", 0.5139, 0.7066, 0.9388], ["N", 0.4682, 0.0762, 0.8476], ["N", 0.0125, 0.0108, 0.9554], ["N", 0.511, 0.5024, 0.6441], ["O", 0.2975, 0.8174, 0.6889], ["O", 0.2947, 0.4377, 0.7919], ["O", 0.5162, 0.0244, 0.6413], ["O", 0.8276, 0.6411, 0.7856], ["O", 0.6338, 0.9608, 0.8245], ["Hf", 0.6809, 0.2113, 0.6617], ["O", 0.8335, 0.4405, 0.751], ["Hf", 0.8658, 0.0615, 0.9377], ["O", 0.324, 0.6534, 0.96], ["O", 0.4068, 0.9982, 0.7934], ["Hf", 0.8335, 0.4685, 0.7951], ["Hf", 0.7838, 0.1655, 0.8214], ["O", 0.6531, 0.3405, 0.6387], ["Hf", 0.0006, 0.3262, 0.6655], ["N", 0.3353, 0.9934, 0.7392], ["Hf", 0.5002, 0.2235, 0.8158], ["Hf", 0.1997, 0.0472, 0.9371], ["Hf", 0.0893, 0.557, 0.8449], ["Hf", 0.4856, 0.3349, 0.6696], ["O", 0.3925, 0.7377, 0.7907], ["O", 0.1035, 0.8679, 0.8065], ["N", 0.7024, 0.8434, 0.9571], ["La", 0.8296, 0.7385, 0.9284], ["O", 0.0158, 0.2007, 0.911], ["O", 0.2721, 0.961, 0.9052], ["N", 0.8241, 0.1661, 0.6428], ["O", 0.6853, 0.2446, 0.7937], ["O", 0.7483, 0.8226, 0.7648], ["La", 0.5511, 0.6218, 0.7926], ["Hf", 0.3482, 0.9927, 0.6669], ["Hf", 0.3463, 0.1355, 0.8749], ["O", 0.5406, 0.6722, 0.8401], ["O", 0.5383, 0.2467, 0.8967], ["Hf", 0.152, 0.8306, 0.7194], ["O", 0.6627, 0.4271, 0.8215], ["N", 0.5134, 0.1683, 0.688], ["La", 0.1597, 0.2263, 0.8194], ["N", 0.3236, 0.3226, 0.6923], ["O", 0.0795, 0.3829, 0.7478], ["O", 0.8747, 0.8671, 0.8261], ["O", 0.4972, 0.5391, 0.9641], ["O", 0.8846, 0.1281, 0.8535], ["Hf", 0.9226, 0.8572, 0.7841], ["O", 0.6807, 0.7963, 0.6397], ["Hf", 0.8336, 0.3822, 0.9397], ["O", 0.9708, 0.6445, 0.8511], ["O", 0.3435, 0.1763, 0.9631], ["O", 0.1557, 0.3146, 0.643], ["Hf", 0.0119, 0.5044, 0.7221]]}, "definitions": "The barrier for holes is the channel's valence edge less the insulator's, and that for electrons is the insulator's conduction edge less the channel's. By our own rule, the glass's valence edge passes over one filled level for every 20 anions, which in oxides usually puts it 0.2 to 0.7 eV under the highest, and with nitrogen can put it further. Its conduction edge passes over up to as many empty levels that are spread over fewer than ten atoms.", "run_times": ["r²SCAN and HSE06 on the channel's crystal (4 atoms): 11 s on 16 vCPUs (Intel Xeon).", "melt, quench and vibrations of the glass with PET-MAD, 6 runs (100 atoms): 1,857 to 4,046 s each on 4 vCPUs (AMD EPYC).", "r²SCAN relaxation of the glass in the DFT code, 6 runs (100 atoms): 203 to 809 s each on 16 vCPUs (Intel Xeon).", "levels of the glass in the DFT code, once with HSE06 and twice with dielectric-dependent PBE0, 6 runs (100 atoms): 715 to 841 s each on 16 vCPUs (Intel Xeon).", "melt and quench of the insulator on the channel with PET-MAD, 10 runs (282 atoms): 498 to 2,034 s each on 16 vCPUs (AMD EPYC, Intel Xeon).", "r²SCAN relaxation of the stack in the DFT code, 10 runs (372 atoms): 534 to 1,043 s each on 16 vCPUs (AMD EPYC, Intel Xeon)."]}